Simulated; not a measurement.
{"film": "amorphous Ga–Zn oxide (Ga:Zn = 2:1)", "defect": "one added H", "method": "Plane-wave PAW DFT in VASP 6.6.1, with the potentials In_d, Ga_d_GW, Zn, O and H, at 450 eV, in a periodic amorphous cell of about 72 metal atoms, made self-consistent at the one k-point (¼, ¼, ¼). Each run begins with a rough one in PBEsol, which in a charged cell gives a BRMIX warning, as it starts from neutral atoms. Every run is a single point at a structure that r²SCAN relaxed in our DFT code, in a cell that a learned potential had quenched. A defect's structure is a minimum from a search about one site. It needn't be the lowest there, nor its charge the stable one. The cell has one defect for about 100 O, and a uniform background cancels any charge. Its O are matched to the perfect film's by the least movement, which also names any vacant site, and a distance from the defect is from the nearest of that site and its H. r²SCAN and LAK are meta-GGAs, and HSE06 is a screened hybrid. A quadrupole coupling, as NMR sees it, is C_Q = eQV_zz/h, where V_zz is the largest principal value in size of the electric field gradient at the nucleus, with the atoms at rest and no spin. η is that tensor's asymmetry, from 0 to 1, and near 1 the sign of C_Q means little. Q is 2.85783 for ²H, −25.58 for ¹⁷O, 772 for ¹¹⁵In, 107 for ⁷¹Ga and 122 for ⁶⁷Zn, in mb (Pyykkö, Mol. Phys. 116, 1328, 2018), the last good to 8%. The cores are frozen, so their polarisation is left out. The atoms described are any H, any hydroxyl's O, the nearest metal to any H on metal and, where electrons are trapped, the nearby metal or pair of metals whose spheres gain most s electrons in r²SCAN. Beside an H, those must also match the metals that hold the electrons in our DFT code. If that leaves no O or no metal, the most changed one is added, which is that within 4 Å whose 1s level the defect moves most, up or down. In, Ga and Zn count as bonded to O within 2.65, 2.35 and 2.5 Å, and to H within 2.45, 2.2 and 2.25, and H to O within 1.3.", "film's_making": "The film is modelled by 8 cubic, periodic and stoichiometric cells of 168 atoms, with no surface and no hydrogen of their own. A learned potential cooled each from a melt, at 10 K/ps from 1,900 to 700 K, at no pressure. r²SCAN relaxed the cells to zero pressure, though a cube keeps a shear stress of about 1 GPa, and aged them: it put a vacancy (neutral, and +2) or a proton at each O, or a hydride beside each metal atom, relaxed, undid that and relaxed again, and kept any form that was over 0.04 eV lower with no O–O or metal–metal bond. A wider search can still find lower ones. A sputtered or ALD film isn't made so, and its structure may differ.", "known_errors": "Against PySCF's r²SCAN with all electrons in 11 small molecules, the gradients at In, Ga and Zn were on average 10 to 12% too small with the usual potentials, and 2 to 4% with semicore ones, which free the next s and p shells. With either they were about 4% too small at O, and 3% too large at H. In four cells of amorphous InGaZnO₄, semicore potentials raised In's by 10%, Ga's by 9% and Zn's by 4%. No value here is corrected for that. In five defects' cells with the usual potentials, a cutoff of 600 eV or four k-points moved an element's in r²SCAN by under 1% on average. No larger cell was tried, and no second code has repeated a film.", "lab_check": "Against seven measured couplings of Zn, Ga and O in crystalline oxides and hydroxides, r²SCAN's median miss was 20%, which misses our bar of 15%, LAK's 20% and HSE06's 18%. r²SCAN's were 20 to 26% too small at three Ga, 43% at the one Zn, and up to 17% too large at three O. With semicore potentials, which we tried afterwards, its median miss was 18%. We found none at In or H, or in a film.", "series": "Quadrupole couplings: added H atoms in amorphous Ga–Zn oxide (Ga:Zn = 2:1)", "cell": {"name": "cell 6, site 94", "atoms_with_no_defect": "Ga48 Zn24 O96", "side_Å": 12.84, "film's_density_g/cm³": 5.08}, "charge": "−1", "hydrogen_is": "a hydroxyl", "atoms_within_4_Å_of_the_defect_or_described_below,_by_their_numbers_in_this_cell,_xyz_in_Å": "H 168: 0.00 0.00 0.00; O 146: 0.19 -0.67 0.67; O 143: 0.24 0.30 -2.16; O 118: -1.56 1.15 1.34; Ga 32: -0.58 -0.11 2.42; Ga 45: 2.05 -0.51 1.40; Ga 21: 0.37 -1.57 -2.07; O 84: 2.78 0.23 -0.12; O 94: -0.79 -2.52 -0.99; Ga 30: -0.77 2.79 0.91; O 83: 1.19 0.48 2.76; Ga 23: -3.02 0.57 0.32; Zn 51: 2.37 2.08 -0.48; Zn 61: -1.15 1.88 -2.35; O 72: 1.01 3.12 0.47; Zn 62: 0.62 -3.28 0.22; O 128: 1.91 -2.40 1.40; Ga 46: -2.51 -2.36 -0.39; O 124: 2.07 -2.14 -1.80; O 101: -1.47 3.06 -0.89; O 155: -3.19 -1.28 0.97; O 106: -0.73 -1.81 3.18; Ga 5: 3.44 -1.13 -1.21; Ga 36: 1.22 1.18 -3.53; O 123: 2.57 1.93 -2.37; Ga 26: -3.51 0.07 -2.00", "about_this_form": ["Its H is bonded as at charge +1, and metals nearby trap the two further electrons. Except in Ga-rich films with no In, such forms nearly always lie over their site's form at +1 in HSE06, even with the Fermi level at the conduction edge.", "The film doesn't go back once this defect is undone, so its changes include a lasting rearrangement."], "nuclei": [{"nucleus": "²H of atom 168", "is": "a hydroxyl's H", "neighbours_(and_how_many_O_each_metal_has)": "nearest O at 0.966 and 2.19 Å; its O has Ga at 1.99 Å (5 O), Ga at 2.01 Å (5 O)", "C_Q_MHz": {"r²SCAN": 0.295, "LAK": 0.295, "HSE06": 0.297}, "η": {"r²SCAN": 0.01, "LAK": 0.01, "HSE06": 0.01}}, {"nucleus": "¹⁷O of atom 146", "is": "a hydroxyl's O", "neighbours_(and_how_many_O_each_metal_has)": "Ga at 1.99 Å (5 O), Ga at 2.01 Å (5 O); H at 0.966 Å", "from_the_defect_Å": 0.97, "in_the_perfect_film": "Ga at 1.81 Å (4 O), Ga at 1.85 Å (4 O), Zn at 1.99 Å (4 O)", "moved_from_there_Å": 3.37, "in_the_perfect_film_in_r²SCAN": {"C_Q_MHz": -2.49, "η": 0.94}, "C_Q_MHz": {"r²SCAN": -7.09, "LAK": -7.34, "HSE06": -7.12}, "η": {"r²SCAN": 0.38, "LAK": 0.35, "HSE06": 0.39}}, {"nucleus": "⁷¹Ga of atom 23", "is": "a metal with a share of the trapped electrons", "neighbours": "O at 1.87, 1.89 and 1.97 Å; nearest metal Ga at 2.43 Å", "from_the_defect_Å": 3.09, "in_the_perfect_film": "O at 1.81, 1.83, 1.87 and 1.87 Å; nearest metal Ga at 2.98 Å", "moved_from_there_Å": 0.35, "s_electrons_gained_in_r²SCAN": 0.1, "in_the_perfect_film_in_r²SCAN": {"C_Q_MHz": -13.1, "η": 0.59}, "C_Q_MHz": {"r²SCAN": 23.2, "LAK": 23.7, "HSE06": 24.0}, "η": {"r²SCAN": 0.85, "LAK": 0.93, "HSE06": 0.87}}, {"nucleus": "⁷¹Ga of atom 26", "is": "a metal with a share of the trapped electrons", "neighbours": "O at 1.86, 1.88 and 1.90 Å; nearest metal Ga at 2.43 Å", "from_the_defect_Å": 4.04, "in_the_perfect_film": "O at 1.83, 1.84, 1.85 and 1.88 Å; nearest metal Zn at 2.85 Å", "moved_from_there_Å": 0.54, "s_electrons_gained_in_r²SCAN": 0.09, "in_the_perfect_film_in_r²SCAN": {"C_Q_MHz": -21.1, "η": 0.65}, "C_Q_MHz": {"r²SCAN": 15.5, "LAK": 16.2, "HSE06": 16.4}, "η": {"r²SCAN": 0.37, "LAK": 0.44, "HSE06": 0.38}}], "other_atoms_within_4_Å": {"columns": "the atom (and its neighbours), its distance from the defect in Å, C_Q in MHz in the perfect film in r²SCAN, the same here in r²SCAN, LAK and HSE06, and η here in r²SCAN", "rows": ["O 143 (Ga2Zn) 2.20 5.31 5.50 5.29 5.61 0.64", "O 118 (Ga3) 2.35 6.27 6.00 5.67 6.21 0.20", "Ga 32 (5 O, was 4 O) 2.49 18.6 8.9 8.9 9.1 0.95", "Ga 45 (5 O, was 4 O) 2.54 -13.6 -7.5 -7.8 -7.8 0.68", "Ga 21 (4 O) 2.62 9.3 13.3 13.3 13.9 0.74", "O 84 (Ga2Zn) 2.79 5.46 5.45 5.17 5.58 0.41", "O 94 (Ga2Zn) 2.82 -5.25 -5.30 -5.04 -5.50 0.99", "Ga 30 (5 O) 3.03 -14.7 -15.2 -15.4 -15.7 0.53", "O 83 (Ga2Zn2, was Ga2Zn) 3.05 4.37 3.28 3.06 3.47 0.81", "Zn 51 (4 O) 3.19 19.7 16.0 16.2 16.3 0.87", "Zn 61 (4 O) 3.22 20.8 -27.4 -27.8 -28.4 0.68", "O 72 (GaZn3) 3.31 2.85 2.92 2.81 2.98 0.86", "Zn 62 (4 O) 3.35 -13.0 16.9 17.3 17.3 0.57", "O 128 (Ga2Zn) 3.38 5.32 4.86 4.55 5.04 0.19", "Ga 46 (4 O) 3.47 12.7 14.2 14.3 -14.8 0.99", "O 124 (Ga2) 3.48 -5.24 -5.41 -5.12 -5.63 0.36", "O 101 (Ga2Zn) 3.51 6.23 5.92 5.62 6.06 0.26", "O 155 (Ga2Zn) 3.57 5.28 5.41 5.07 5.57 0.31", "O 106 (Ga3) 3.73 5.56 5.35 4.95 5.59 0.24", "Ga 5 (4 O) 3.82 22.3 19.6 19.5 20.2 0.66", "Ga 36 (5 O) 3.92 -4.6 10.9 10.9 11.4 0.51", "O 123 (Ga2Zn) 3.99 4.83 4.75 4.54 4.85 0.72"]}, "run_times": ["r²SCAN ground state, with core levels and field gradients, in VASP, 2 runs (168 to 169 atoms): 411 to 544 s each on 16 vCPUs (AMD EPYC, Intel Xeon).", "LAK ground state, with core levels and field gradients, in VASP (169 atoms): 870 s on 16 vCPUs (AMD EPYC).", "HSE06 ground state, with core levels and field gradients, in VASP (169 atoms): 3,585 s on 16 vCPUs (Intel Xeon)."]}